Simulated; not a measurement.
{"formula": "LaTaON2", "space_group": "P2_1/c", "property": "relaxed structure and formation energy", "method": {"name": "r²SCAN", "program": "dft", "known_error": "On compounds other than oxides and halides in our tests, it missed measured formation enthalpies by 0.06 eV per atom and volumes by 1.6% on average. Its competing phases and elements may have used any of our builds. Put on one zero, their energies agreed within 0.13 meV per atom in nine of ten, but about one magnetic run in fifty ended in another state."}, "notes": ["A learned potential took the relaxation's first steps, and DFT finished it. No distortion of lower symmetry was looked for, except any that an order of spins or orbitals brings, so the crystal may be unstable against one.", "The values with spin–orbit coupling rest on a further run, with no atom moved. All the others leave it out.", "The hull is built from a list of measured and predicted phases of these elements, in the same method. Most of those were relaxed by a learned potential and then loosely by DFT, which in a few left the potential's cell as it was.", "In our tests the cohesive energies of 22 transition metals missed by 0.4 eV per atom on average, and a compound carries its elements' errors in proportion.", "A label such as N1 counts that element's sites, in the structure's order.", "The formation energy is relative to double hcp La, bcc Ta, O₂ molecules and N₂ molecules.", "The gap in r²SCAN is typically 20 to 30% too narrow, by our tests."], "values": {"formation_energy_eV_per_atom": -2.249, "energy_above_hull_meV_per_atom": 0, "cohesive_energy_eV_per_atom": 7.11, "band_gap_eV": 1.68, "gap_is_direct": false, "least_direct_gap_eV": 1.82, "density_g_per_cm3": 9.16, "volume_Å3_per_atom": 13.19, "magnetic_order": "none", "formation_energy_with_spin_orbit_eV_per_atom": -2.246, "band_gap_with_spin_orbit_eV": 1.63, "least_direct_gap_with_spin_orbit_eV": 1.76, "dimensions_of_bonding": 3, "is_polar": false, "nearest_neighbours_Å": {"Ta–N": 1.96, "Ta–O": 2.11, "La–O": 2.49}, "neighbours": {"La": "2 O at 2.49 and 2.50 Å and 8 N at 2.62 to 3.19 Å [2 more O at 3.24 to 3.25 Å]", "Ta": "4 N (1 at 1.96, 1 at 2.02 and 2 at 2.06 Å) and 2 O at 2.11 and 2.16 Å [TaN₄O₂ octahedron, angles 84 to 95°]", "O": "2 Ta at 2.11 and 2.16 Å (150° apart) and 2 La at 2.49 and 2.50 Å", "N1": "2 Ta at 2.06 Å (167° apart) and 4 La at 2.64 to 3.06 Å", "N2": "2 Ta at 1.96 and 2.02 Å (158° apart) and 4 La (2 at 2.62 to 2.63 and 2 at 3.18 to 3.19 Å)"}, "shortest_distances_of_other_pairs_Å": {"La–Ta": 3.47, "Ta–Ta": 3.91, "La–La": 3.94}, "lowest_mixture_of_other_formulas": [{"formula": "La2TaON3", "space_group": "I4mm", "share_of_atoms": 0.509, "formation_energy_eV_per_atom": -2.111, "structure_is_from": "our own calculations"}, {"formula": "Ta3N5", "space_group": "Cmcm", "share_of_atoms": 0.291, "formation_energy_eV_per_atom": -1.274, "structure_is_from": "the Materials Project"}, {"formula": "La3TaO7", "space_group": "Cmcm", "share_of_atoms": 0.2, "formation_energy_eV_per_atom": -3.646, "structure_is_from": "the Materials Project"}], "energy_above_that_mixture_meV_per_atom": -74}, "measured": ["Measured on LaTaON2 (monoclinic perovskite, C2/m): band gap 1.95 eV (powder, UV-vis diffuse reflectance).", "Measured on LaTaN2O (alloy, Imma): band gap 2.0 eV (optical measurement).", "Measured on LaTaON2 (phase not stated): optical gap 2.0 eV (powder, diffuse reflectance onset).", "Measured on LaTaON2 (perovskite): optical gap 2.0 eV (powder, from absorption onset wavelength, diffuse reflectance)."], "structure": {"cell": {"a": 5.694, "b": 5.665, "c": 8.179, "beta": 90.03}, "sites": [["La", "4e", 0.2417, 0.2493, 0], ["Ta", "4e", 0.2631, 0.7459, 0.7497], ["O", "4e", 0.0638, 0.0708, 0.7488], ["N", "4e", 0.2211, 0.747, 0.5001], ["N", "4e", 0.4482, 0.0469, 0.2513]], "relaxed_in": "r²SCAN", "before_relaxation": {"source": "a calculated one from the Open Quantum Materials Database", "space_group": "P2_1/c", "cell": {"a": 5.686, "b": 5.666, "c": 8.179, "beta": 90.26}, "sites": [["La", "4e", 0.2443, 0.2445, 0.0001], ["Ta", "4e", 0.2618, 0.747, 0.7487], ["O", "4e", 0.0671, 0.0742, 0.7412], ["N", "4e", 0.22, 0.7268, 0.5005], ["N", "4e", 0.4474, 0.0473, 0.2599]]}}, "notes_on_the_results": {"notes": ["The crystal's structure is within 0.1 Å of space group Pbcm.", "Through its 2 O and 8 N, La shares faces with 4 La and 4 Ta, edges with 2 La and 4 Ta, and corners with 8 La. Through its 2 O and 4 N, Ta shares faces with 4 La, edges with 4 La, and corners with 6 Ta (Ta–N/O–Ta 150 to 167°).", "Another structure of this formula, one from OQMD in space group P1, lies 1 meV per atom below the crystal, which counts as a tie, and has nearly the same volume.", "No moments survive from a start with parallel spins.", "The band gap is indirect, from the zone-boundary point k = (0.5, 0.5, 0) to Γ. The least direct gap lies at Γ. Here k is in the reciprocal axes of the conventional cell."]}, "run_times": {"relaxation_and_ground_state": ["The learned potential PET-MAD, first guess at the structure, which DFT may not use (20 atoms): 15 s on 4 vCPUs (AMD EPYC).", "r²SCAN single point, 2 runs (20 atoms): 14 s (24 k-points) and 36 s (36 k-points, spin-polarised) on 4 vCPUs (AMD EPYC).", "r²SCAN relaxation, 2 runs (20 atoms): 13 s (150 k-points, 2 steps) and 21 s (36 k-points, 13 steps) on 16 vCPUs (AMD EPYC).", "r²SCAN single point with band energies, 2 runs (20 atoms, 36 k-points): 12 s (bands at 36 k-points) and 13 s (bands at 96 k-points) on 16 vCPUs (AMD EPYC).", "r²SCAN+SOC single point with band energies (20 atoms, 24 k-points, bands at 14 k-points): 18 s on 16 vCPUs (AMD EPYC).", "Together these used 25 vCPU-minutes."]}}